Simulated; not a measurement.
{"formula": "Cs6CaCl8", "space_group": "R-3", "property": "spin–orbit splittings at the band edges", "method": {"name": "r²SCAN with spin–orbit coupling", "program": "dft", "known_error": "In our tests on 11 semiconductors with no atom heavier than tellurium, r²SCAN's split-off energies were typically 5% under the measured ones (in Carrier and Wei, arXiv:cond-mat/0403409), while its gaps are usually too narrow, and its spin splittings have had only one test against measurement (Sakano et al., arXiv:1205.3005)."}, "notes": ["The bands, and so the gap, were made self-consistent with spin–orbit coupling, with no atom moved.", "The crystal has an inversion, which with time reversal keeps every level twofold, so no band's spins are split.", "Coordinates of k are in the reciprocal axes of the conventional cell.", "The remaining notes are on the crystal's structure and ground state.", "The gap of a halide in r²SCAN+rVV10 is typically 25 to 35% too narrow, by our tests."], "structure": {"cell": {"a": 9.832, "c": 19.761}, "sites": [["Cs", "18f", 0.0192, 0.4121, 0.9156], ["Ca", "3a", 0, 0, 0], ["Cl", "6c", 0, 0, 0.3461], ["Cl", "18f", 0.0084, 0.2363, 0.078]], "relaxed_in": "r²SCAN+rVV10", "starting_structure": "a calculated one from the Alexandria database"}, "values": {"r²SCAN_gap_without_the_coupling_eV": 5.51, "r²SCAN_gap_with_the_coupling_eV": 5.45, "valence_top_at": "zone-boundary point k = (0, 0, 1.5)", "conduction_bottom_at": "Γ", "valence_spin_splitting_meV": 0, "valence_spin_splitting_coefficient_α_eV_Å": 0, "conduction_spin_splitting_meV": 0, "conduction_spin_splitting_coefficient_α_eV_Å": 0}, "ground_state": {"method": "r²SCAN+rVV10", "program": "dft", "energy_above_hull_meV_per_atom": 38, "magnetic_order": "none"}, "notes_on_the_results": {"notes": ["Without the coupling, neither edge is a threefold level that lies clear of the other bands, so no split-off energy is given."]}, "run_times": {"this_property": ["r²SCAN single point, 2 runs (15 atoms): 6 s (3×3×3 k-mesh) and 13 s (80 k-points) on 4 vCPUs (AMD EPYC).", "r²SCAN single point with band energies (15 atoms, 3×3×3 k-mesh, bands at 43 k-points): 13 s on 16 vCPUs (AMD EPYC).", "r²SCAN single point with band energies (15 atoms, 3×3×3 k-mesh, bands at 13 k-points): 16 s on 4 vCPUs (Intel Xeon).", "r²SCAN+SOC single point with band energies (15 atoms, 3×3×3 k-mesh, with a search for the band edges over many further k-points): 10 s on 16 vCPUs (AMD EPYC).", "Together these used 8.5 vCPU-minutes."]}}